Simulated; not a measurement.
{"material": "amorphous SiO₂/largely crystalline HfO₂ with an oxide layer of Ac, at 10.9×10¹⁴ cations/cm²", "family": "thinner and thicker dipole layers between amorphous silica and largely crystalline hafnia", "design": {"dopant": "Ac", "codopant": null, "share": 50, "cations": 12}, "added_cations_1e14_per_cm2": {"Ac": 10.88}, "method": "Learned potentials made this structure. NEP89 quenched the two films, and PET-MAD relaxed them, and then, with every mass set to 25 u, melted the middle of the stack at 5000 K, held it at 3200 K for 4.5 ps, cooled it to 1400 K in 9 ps and then to 100 K, and relaxed it. r²SCAN at 500 eV (PAW, Γ point, dipole correction) then relaxed it for up to 12 steps, towards 0.12 eV/Å. Atoms tagged 0 stayed where the potentials put them, and those tagged 2 moved as one body. The undoped stacks' and crystalline oxides' values were calculated beforehand in the DFT code, with the same PAW files. A threshold shift is the vacuum step of a blank, which is the same stack with a layer of HfO₂, less this stack's. The blank's layer has as many cations as this one. What HSE06 adds to the blank is taken from a blank with eight. No cell was tested for whether bonds still join the silica to the hafnia.", "check_against_measurements": "At this dose the method failed its check. With La, Al and Y, mean shifts from the blank were 0.37 V off, where predicting no shift gives 0.29, though the three came out in the measured order. From the stack with no layer, which wasn't the check's zero, they were 0.20 V off. The measured values were interpolated or scaled from other doses, and the other elements and quantities are unchecked at this one. No measured shift was compared for Ac.", "limits": "There is no silicon channel, gate metal or fixed charge, and the layer was put at the interface by hand. The potentials have no explicit long-range electrostatics. PET-MAD's energies favour large dipoles more than r²SCAN's do, so it probably exaggerates differences between layers. The slab's free faces can set its gap. The melt's height is fixed by an assumed volume for each oxide, which the added thickness mostly repeats.", "note": "This is one small glass. Its step scatters from glass to glass by 0.6 to 1.2 V, depending on the layer, so only the mean of many is a prediction. A state's shares are as the DFT code divides it among the atoms, and another division would give other shares.", "zero_of_the_shifts": "The blank only adds HfO₂ to HfO₂, which should shift nothing, yet its vacuum step lies 0.41 ± 0.05 V from that of the stack with no layer, for an unknown cause. So the zero of these shifts is unsure by about that much, and those from the blank were mostly more negative than the measured ones.", "threshold_shift_of_all_cells_V": {"mean": -0.761, "standard_error": 0.081, "cells": 127, "mean_from_the_stack_with_no_layer": -0.349}, "r2SCAN": {"vacuum_step_hafnia_less_silica_eV": -1.379, "slab_gap_eV": 3.646, "highest_filled_state_shares": {"O": 0.94, "Si": 0.0, "Hf": 0.01, "Ac": 0.04}, "lowest_empty_state_shares": {"O": 0.43, "Si": 0.0, "Hf": 0.56, "Ac": 0.02}, "threshold_shift_V": -0.944, "largest_force_left_eV_per_angstrom": 0.117, "dopants": {"Ac": {"effective_coordination_number": 6.3, "oxygen_bond_angstrom": 2.578, "share_of_its_oxygens_on_Si": 0.37, "share_of_its_oxygens_on_Hf": 0.65}}, "Si_O_Si_bridges": 40, "oxygens_on_one_Si": 16, "O_O_bonds": 0}, "structure_from_the_learned_potentials": {"cell_angstrom": [10.5, 10.5, 32.0], "elements": "O O O O O Si Si O Si Si Si Si O O O O O O Si O O O Si O Si Si O Si Si O O O O O O Si O O O O Si O O O O Si Si Si O O O Si Si Si O O O O O O O Si O O O Si O O Si Si O O Hf Hf O Hf Hf O Hf O O O O O Hf O O O O Hf O O Hf Hf Hf Hf Hf O Hf O O Hf Hf O O O O O O O O Hf O O Hf O Hf O O O O O Hf O O Hf O O O O O Hf O O O O Hf O Hf O O O Hf O Ac O Ac Ac O O Ac O Ac O Ac O O O O O Ac Ac O Ac O O O O O Ac Ac O O Ac", "tags": "111000101010110100111100010011000101110011101011010100111101110001110000212121122211121111122121111122212111222222222221211111122122211121121222111111111111111111111111111111", "positions_angstrom": [[7.356, 0.868, 9.877], [1.147, 7.98, 9.82], [3.054, 1.313, 15.401], [3.056, 2.138, 5.528], [9.836, 2.84, 7.821], [6.588, 8.017, 8.777], [8.991, 10.343, 12.301], [6.633, 6.939, 7.573], [2.734, 8.232, 9.579], [5.746, 5.693, 7.085], [8.361, 3.897, 12.011], [9.728, 3.36, 6.266], [9.057, 9.703, 10.82], [4.195, 3.317, 14.104], [7.892, 8.933, 8.623], [3.504, 8.194, 11.02], [4.562, 0.267, 6.695], [6.863, 2.815, 7.761], [7.918, 6.722, 11.202], [9.607, 3.553, 11.021], [7.281, 2.628, 11.968], [4.367, 6.468, 12.92], [1.737, 2.535, 6.362], [1.404, 1.349, 7.438], [3.181, 6.99, 6.941], [0.41, 6.534, 10.09], [0.522, 5.616, 8.77], [4.098, 9.515, 7.562], [2.205, 9.564, 19.27], [5.435, 0.85, 14.277], [2.936, 9.624, 8.713], [5.341, 8.984, 8.451], [10.031, 4.957, 6.391], [9.092, 0.198, 19.586], [1.696, 6.51, 6.54], [0.138, 2.337, 11.376], [6.716, 7.372, 10.272], [9.845, 9.582, 13.471], [3.284, 7.019, 8.575], [5.412, 4.876, 8.447], [5.82, 10.493, 12.949], [0.57, 1.691, 9.942], [8.135, 7.368, 12.653], [1.871, 3.975, 7.13], [0.624, 9.396, 15.729], [6.883, 3.196, 6.166], [9.896, 10.206, 15.044], [4.454, 1.992, 14.994], [3.531, 8.483, 6.439], [8.544, 9.716, 15.79], [0.426, 2.668, 5.406], [3.856, 7.967, 12.619], [5.512, 3.273, 8.561], [0.095, 1.511, 8.393], [9.352, 6.805, 10.419], [7.454, 10.342, 12.923], [1.154, 5.92, 11.402], [9.968, 1.314, 15.084], [6.562, 4.777, 6.036], [5.395, 0.815, 11.639], [1.365, 2.779, 12.308], [8.446, 10.231, 9.384], [9.449, 0.382, 8.295], [4.343, 6.039, 6.361], [8.344, 2.953, 5.558], [6.452, 1.778, 10.866], [5.491, 2.834, 10.101], [9.332, 6.797, 15.403], [0.892, 5.282, 7.231], [4.426, 1.811, 6.319], [4.299, 2.592, 7.742], [5.72, 2.302, 5.471], [7.336, 1.758, 26.164], [0.224, 5.386, 22.338], [2.084, 0.615, 26.584], [0.44, 8.523, 22.262], [3.836, 1.765, 26.164], [6.248, 0.159, 19.818], [8.792, 5.824, 17.117], [2.081, 5.869, 26.592], [0.333, 3.018, 24.585], [9.084, 8.308, 26.533], [5.383, 6.896, 22.884], [6.758, 6.142, 20.662], [3.852, 3.809, 22.392], [5.588, 0.615, 26.587], [4.732, 5.737, 18.286], [5.747, 4.106, 22.926], [3.977, 4.64, 20.645], [7.5, 3.025, 22.44], [7.095, 3.259, 20.497], [0.331, 5.544, 24.777], [3.831, 7.019, 26.161], [2.572, 2.014, 18.833], [9.084, 9.676, 25.055], [5.94, 4.703, 19.63], [8.093, 0.071, 21.233], [9.024, 4.382, 22.94], [7.268, 7.089, 22.342], [9.481, 7.027, 22.346], [9.081, 5.867, 26.594], [0.333, 1.761, 26.164], [5.585, 9.68, 25.059], [10.331, 6.593, 18.145], [5.583, 5.871, 26.591], [0.266, 4.868, 20.516], [7.716, 1.828, 17.604], [1.752, 6.896, 22.199], [7.336, 0.293, 24.766], [5.583, 3.057, 26.539], [9.084, 3.053, 26.547], [2.083, 9.682, 25.055], [2.08, 8.31, 26.527], [0.333, 8.27, 24.574], [7.334, 7.016, 26.164], [0.333, 0.297, 24.769], [9.083, 4.426, 25.072], [7.343, 3.016, 24.585], [5.58, 8.311, 26.533], [4.884, 9.61, 22.577], [3.834, 8.271, 24.575], [1.225, 2.294, 20.174], [5.901, 1.266, 18.071], [9.49, 9.896, 22.665], [1.667, 0.247, 18.221], [4.872, 0.569, 21.311], [9.619, 3.953, 16.623], [7.338, 8.265, 24.577], [3.832, 5.543, 24.778], [3.548, 1.949, 21.934], [3.837, 0.297, 24.771], [5.584, 4.431, 25.069], [2.085, 3.056, 26.539], [4.893, 7.629, 16.006], [9.107, 1.925, 21.724], [6.591, 1.21, 22.234], [0.332, 7.018, 26.161], [5.087, 10.167, 17.309], [3.789, 7.916, 22.432], [9.082, 0.61, 26.585], [7.35, 8.698, 21.306], [7.335, 5.543, 24.778], [2.081, 4.429, 25.068], [3.835, 3.018, 24.582], [3.042, 4.53, 12.176], [1.917, 4.204, 22.919], [2.2, 6.044, 19.395], [4.646, 5.312, 15.898], [6.95, 5.339, 15.651], [1.86, 5.16, 14.207], [7.175, 7.817, 14.871], [4.585, 2.393, 19.099], [5.611, 8.126, 18.732], [7.533, 4.712, 18.354], [9.283, 2.912, 19.173], [2.601, 8.325, 13.587], [8.89, 4.066, 13.512], [2.641, 8.374, 18.241], [7.717, 7.619, 17.581], [9.685, 1.284, 12.203], [7.828, 2.9, 15.366], [1.116, 3.117, 15.275], [5.108, 9.04, 13.049], [3.142, 9.358, 15.894], [5.348, 2.48, 16.279], [1.019, 8.987, 20.271], [7.536, 5.143, 11.379], [3.863, 7.66, 20.497], [2.098, 3.418, 17.567], [0.352, 6.99, 13.609], [9.721, 8.978, 17.938], [2.003, 9.624, 22.902], [3.342, 10.441, 20.033], [0.918, 1.594, 22.426]]}, "structure_after_r2SCAN": {"cell_angstrom": [10.5, 10.5, 32.0], "elements": "O O O O O Si Si O Si Si Si Si O O O O O O Si O O O Si O Si Si O Si Si O O O O O O Si O O O O Si O O O O Si Si Si O O O Si Si Si O O O O O O O Si O O O Si O O Si Si O O Hf Hf O Hf Hf O Hf O O O O O Hf O O O O Hf O O Hf Hf Hf Hf Hf O Hf O O Hf Hf O O O O O O O O Hf O O Hf O Hf O O O O O Hf O O Hf O O O O O Hf O O O O Hf O Hf O O O Hf O Ac O Ac Ac O O Ac O Ac O Ac O O O O O Ac Ac O Ac O O O O O Ac Ac O O Ac", "tags": "111000101010110100111100010011000101110011101011010100111101110001110000212121122211121111122121111122212111222222222221211111122122211121121222111111111111111111111111111111", "positions_angstrom": [[7.352, 0.877, 9.845], [1.103, 7.989, 9.753], [2.821, 1.21, 15.13], [3.056, 2.138, 5.528], [9.836, 2.84, 7.821], [6.588, 8.017, 8.777], [8.931, 10.266, 12.222], [6.633, 6.939, 7.573], [2.693, 8.229, 9.555], [5.746, 5.693, 7.085], [8.329, 3.834, 11.966], [9.728, 3.36, 6.266], [9.054, 9.645, 10.748], [4.151, 3.135, 13.826], [7.892, 8.933, 8.623], [3.495, 8.156, 10.949], [4.562, 0.267, 6.695], [6.863, 2.815, 7.761], [7.895, 6.666, 11.13], [9.506, 3.46, 10.902], [7.203, 2.588, 11.977], [4.356, 6.386, 12.821], [1.737, 2.535, 6.362], [1.404, 1.349, 7.438], [3.181, 6.99, 6.941], [0.347, 6.558, 10.066], [0.522, 5.616, 8.77], [4.098, 9.515, 7.562], [1.898, 9.239, 18.982], [5.322, 0.724, 14.156], [2.936, 9.624, 8.713], [5.341, 8.984, 8.451], [10.031, 4.957, 6.391], [8.79, -0.176, 19.399], [1.696, 6.51, 6.54], [0.052, 2.284, 11.337], [6.666, 7.339, 10.249], [9.784, 9.456, 13.326], [3.284, 7.019, 8.575], [5.412, 4.876, 8.447], [5.748, 10.388, 12.837], [0.592, 1.669, 9.923], [8.16, 7.303, 12.564], [1.871, 3.975, 7.13], [0.379, 9.076, 15.573], [6.883, 3.196, 6.166], [9.694, 9.979, 14.923], [4.254, 1.851, 14.799], [3.531, 8.483, 6.439], [8.306, 9.476, 15.571], [0.426, 2.668, 5.406], [3.802, 7.869, 12.537], [5.512, 3.273, 8.561], [0.095, 1.511, 8.393], [9.264, 6.78, 10.252], [7.383, 10.291, 12.798], [1.044, 5.935, 11.38], [9.791, 1.077, 14.997], [6.562, 4.777, 6.036], [5.336, 0.719, 11.521], [1.236, 2.746, 12.299], [8.436, 10.232, 9.366], [9.449, 0.382, 8.295], [4.343, 6.039, 6.361], [8.344, 2.953, 5.558], [6.411, 1.733, 10.85], [5.472, 2.813, 10.084], [9.126, 6.592, 15.351], [0.892, 5.282, 7.231], [4.426, 1.811, 6.319], [4.299, 2.592, 7.742], [5.72, 2.302, 5.471], [6.914, 1.359, 25.876], [-0.183, 5.028, 22.039], [1.661, 0.216, 26.295], [0.034, 8.157, 21.912], [3.413, 1.366, 25.875], [5.937, -0.107, 19.596], [8.425, 5.511, 16.93], [1.658, 5.469, 26.303], [-0.09, 2.619, 24.297], [8.661, 7.909, 26.245], [4.976, 6.54, 22.59], [6.312, 5.769, 20.339], [3.434, 3.475, 22.092], [5.165, 0.216, 26.299], [4.326, 5.409, 18.023], [5.326, 3.737, 22.666], [3.555, 4.287, 20.368], [7.089, 2.663, 22.132], [6.696, 2.902, 20.223], [-0.092, 5.145, 24.488], [3.408, 6.619, 25.873], [2.27, 1.738, 18.61], [8.661, 9.277, 24.766], [5.506, 4.316, 19.286], [7.7, -0.284, 20.97], [8.6, 4.049, 22.671], [6.853, 6.694, 21.976], [9.076, 6.672, 21.976], [8.658, 5.467, 26.306], [-0.09, 1.362, 25.876], [5.162, 9.28, 24.77], [9.978, 6.233, 18.021], [5.16, 5.472, 26.302], [-0.106, 4.45, 20.261], [7.459, 1.457, 17.334], [1.324, 6.54, 21.955], [6.913, -0.106, 24.478], [5.16, 2.658, 26.25], [8.662, 2.654, 26.258], [1.66, 9.283, 24.767], [1.657, 7.91, 26.239], [-0.09, 7.871, 24.286], [6.911, 6.616, 25.875], [-0.09, -0.102, 24.48], [8.66, 4.026, 24.784], [6.92, 2.617, 24.297], [5.157, 7.912, 26.245], [4.485, 9.254, 22.327], [3.411, 7.871, 24.287], [0.865, 1.891, 19.907], [5.631, 1.025, 17.858], [9.082, 9.499, 22.418], [1.445, -0.038, 17.931], [4.512, 0.227, 21.061], [9.315, 3.664, 16.498], [6.915, 7.866, 24.289], [3.41, 5.144, 24.49], [3.178, 1.61, 21.64], [3.414, -0.103, 24.483], [5.161, 4.032, 24.78], [1.662, 2.657, 26.25], [4.643, 7.441, 15.887], [8.706, 1.565, 21.505], [6.203, 0.854, 22.019], [-0.091, 6.618, 25.872], [4.788, 9.988, 17.093], [3.376, 7.558, 22.118], [8.659, 0.211, 26.296], [6.931, 8.337, 21.022], [6.913, 5.143, 24.489], [1.658, 4.03, 24.779], [3.412, 2.619, 24.293], [2.959, 4.473, 12.091], [1.511, 3.843, 22.663], [1.818, 5.663, 19.009], [4.332, 5.113, 15.62], [6.747, 5.088, 15.41], [1.871, 5.078, 14.198], [6.92, 7.562, 14.736], [4.284, 2.117, 18.907], [5.221, 7.824, 18.461], [7.114, 4.331, 18.068], [8.972, 2.588, 18.913], [2.513, 8.223, 13.431], [8.94, 3.943, 13.436], [2.285, 8.048, 17.944], [7.374, 7.301, 17.393], [9.595, 1.22, 12.12], [7.55, 2.636, 15.164], [0.814, 2.998, 15.041], [5.065, 8.931, 12.94], [2.888, 9.242, 15.708], [5.07, 2.331, 16.136], [0.68, 8.701, 19.98], [7.516, 5.086, 11.328], [3.456, 7.29, 20.22], [1.782, 3.207, 17.446], [0.19, 6.906, 13.633], [9.428, 8.605, 17.719], [1.593, 9.23, 22.638], [3.064, 10.039, 19.778], [0.526, 1.199, 22.136]]}, "run_times": ["melt and quench of 2 cells with the learned potential PET-MAD, 64 runs (174 atoms): 2,699 to 5,147 s each on 4 vCPUs (AMD EPYC, Intel Xeon).", "r²SCAN relaxation, 128 runs (174 atoms): 419 to 4,135 s each on 16 vCPUs (AMD EPYC, Intel Xeon).", "a step, with no result as it stopped with an error, 8 runs: 7 to 9 s each on 16 vCPUs (AMD EPYC, Intel Xeon)."]}